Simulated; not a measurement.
{"formula": "SmMn6Ge6", "space_group": "P6/mmm", "property": "plasma frequency and Fermi velocity", "method": {"name": "r²SCAN", "program": "Our DFT code and BoltzTraP2 26.3.1", "known_error": "In our tests on 28 metals, its plasma frequencies missed the measured ones by 13% in the median and were mostly too high, most of all in the magnets Fe and FeSn, at 1.7 and 2.6 times the measured."}, "notes": ["BoltzTraP2 interpolated the bands from 325 irreducible k-points. The sums over the Fermi surface are at 300 K, without spin–orbit coupling. The plasma frequency is Drude's, unscreened. All electrons are taken to have one mean free path λ, which isn't calculated. Correlations that make electrons heavier are left out.", "These are the figures of the magnetic order that is given, and can change much with that order.", "The remaining notes are on the crystal's structure and ground state.", "Sm is calculated as trivalent, with its 4f electrons held in the core, so their moment and levels are left out. Its PAW file is pslibrary's, regenerated with an added f projector that was set by agreement with VASP.", "r²SCAN can give a metal moments that are too large, or that the real one lacks, and can choose the wrong order."], "structure": {"cell": {"a": 5.208, "c": 8.175}, "sites": [["Sm", "1a", 0, 0, 0], ["Mn", "6i", 0.5, 0, 0.2525], ["Ge", "2c", "1/3", "2/3", 0], ["Ge", "2d", "1/3", "2/3", 0.5], ["Ge", "2e", 0, 0, 0.3463]], "relaxed_in": "r²SCAN", "starting_structure": "a calculated one from the Materials Project"}, "values": {"plasma_frequency_eV": 2.01, "rms_fermi_velocity_1e5_m_per_s": 2.99, "resistivity_times_mean_free_path_1e-16_ohm_m2": 38.1, "lowest_plasma_frequency_eV": 1.27, "highest_plasma_frequency_eV": 2.3, "resistivity_times_mean_free_path_along_best_axis_1e-16_ohm_m2": 29.9, "resistivity_times_mean_free_path_along_worst_axis_1e-16_ohm_m2": 83.9}, "ground_state": {"method": "r²SCAN", "program": "our DFT code", "energy_above_hull_meV_per_atom": 65, "magnetic_order_without_4f_moments": "antiferromagnetic"}, "notes_on_the_results": {"notes": ["The plasma frequency is 2.30 eV in the ab plane and 1.27 along c, with a root mean square of 2.01. On their own k-mesh, these sums have 0.26 states per eV and atom at the Fermi level.", "The resistivity times λ is 29.9 × 10⁻¹⁶ Ω m² in the ab plane and 83.9 along c, with a harmonic mean of 38.1."]}, "run_times": {"this_property": ["Our DFT code, r²SCAN single point with band energies, 7 runs (26 atoms, 300 k-points, spin-polarised): from 45 s (bands at 24 k-points) to 3.5 min (bands at 320 k-points) on 16 vCPUs (AMD EPYC), summing to 15 min.", "BoltzTraP2, band interpolation and Boltzmann transport, 4 runs (26 atoms): from 5 s (20 bands, 24 irreducible k-points) to 7 s (20 bands, 325 irreducible k-points) on 4 vCPUs (AMD EPYC), summing to 23 s.", "Together these used 3.9 vCPU-hours."]}}